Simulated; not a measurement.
{"formula": "Nb2MnNi9", "space_group": "P4/mmm", "property": "plasma frequency and Fermi velocity", "method": {"name": "r²SCAN", "program": "The DFT code and BoltzTraP2 26.3.1", "known_error": "In our tests on 28 metals, its plasma frequencies missed the measured ones by 13% in the median and were mostly too high, most of all in the magnets Fe and FeSn, at 1.7 and 2.6 times the measured."}, "notes": ["BoltzTraP2 interpolated the bands from 525 irreducible k-points. The sums over the Fermi surface are at 300 K, without spin–orbit coupling. The plasma frequency is Drude's, unscreened. All electrons are taken to have one mean free path λ, which isn't calculated. Correlations that make electrons heavier are left out.", "These are the figures of the magnetic order that is given, and can change much with that order.", "The remaining notes are on the crystal's structure and ground state.", "r²SCAN can give a metal moments that are too large, or that the real one lacks, and can choose the wrong order."], "caution": "The crystal's structure or ground state is in some doubt; see the notes after the results.", "structure": {"cell": {"a": 3.622, "c": 10.801}, "sites": [["Nb", "2g", 0, 0, 0.3257], ["Mn", "1a", 0, 0, 0], ["Ni", "1c", 0.5, 0.5, 0], ["Ni", "2e", 0, 0.5, 0.5], ["Ni", "2h", 0.5, 0.5, 0.3351], ["Ni", "4i", 0, 0.5, 0.1655]], "relaxed_in": "r²SCAN", "starting_structure": "a calculated one from the Alexandria database"}, "values": {"plasma_frequency_eV": 2.07, "rms_fermi_velocity_1e5_m_per_s": 2.79, "resistivity_times_mean_free_path_1e-16_ohm_m2": 43.4, "lowest_plasma_frequency_eV": 1.51, "highest_plasma_frequency_eV": 2.3, "resistivity_times_mean_free_path_along_best_axis_1e-16_ohm_m2": 33.9, "resistivity_times_mean_free_path_along_worst_axis_1e-16_ohm_m2": 98.1}, "ground_state": {"method": "r²SCAN", "program": "dft", "energy_above_hull_meV_per_atom": 36, "magnetic_order": "antiferromagnetic", "kind_of_order_is_decided_in_this_method": false}, "notes_on_the_results": {"notes": ["The plasma frequency is 2.30 eV in the ab plane and 1.51 along c, with a root mean square of 2.07. On their own k-mesh, these sums have 0.25 states per eV and atom at the Fermi level.", "The resistivity times λ is 33.9 × 10⁻¹⁶ Ω m² in the ab plane and 98.1 along c, with a harmonic mean of 43.4.", "The remaining notes are on the crystal's structure and ground state.", "The magnetic order is undecided, since the lowest states are too close to rank with confidence."]}, "run_times": {"this_property": ["r²SCAN single point with band energies, 12 runs (24 atoms, 392 k-points, spin-polarised): from 59 s to 4.2 min (both of those: bands at 160 k-points) on 16 vCPUs, summing to 21 min.", "BoltzTraP2, band interpolation and Boltzmann transport, 4 runs (24 atoms, 30 bands): from 6 s (45 irreducible k-points) to 11 s (525 irreducible k-points) on 4 vCPUs (Intel Xeon), summing to 31 s.", "Together these used 5.7 vCPU-hours."]}}